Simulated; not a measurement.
{"formula": "CaYZnGa", "space_group": "F-43m", "property": "orbital make-up of the electronic states", "method": {"name": "r²SCAN, with Löwdin's projections of the states", "program": "our DFT code", "known_error": "In our tests on 61 crystals, our DFT code and VASP agreed within 0.05 eV on a centre and 1 point on a share nine times in ten, but another choice of orbitals often changes a share by 10 to 60% of itself, and typically moves a centre by 0.1 eV, or by 0.3 for an early metal's d and 0.7 for a metal's p."}, "notes": ["Our DFT code projects the states on free atoms' orbitals, made orthogonal by Löwdin's method, and our own script averages over energy, so counts and shares are approximate.", "A shell's centre is the mean energy of the middle 80% of its filled states, over all its element's atoms, and its marks are the means around their 10% and 90% points. Its count includes its share of the bonds, so a formally empty shell has one too.", "In our tests against measurement (in arXiv:1505.05245 and arXiv:2007.11150), r²SCAN put the d states of Zn and Cd 1.6 to 3.2 eV too high.", "Energies are from the Fermi level, and states are counted down to −17 eV. A shell may have gaps between its marks, so its centre is a mean and needn't be a level. Weight in a distant band can pull a mark far out, and the centre too.", "Densities of states are of both spins, and are converged to about 5%, except beside narrow peaks and in dips. Those at the Fermi level are averaged over about 0.1 eV, so beside a steep edge they take in its tail.", "The rest of the states lies in shells that aren't named, such as most elements' outer s, or in no orbital, as between the atoms. Most metals' empty p shells aren't projected on, so their neighbours' counts and shares take in part of that weight.", "The empty d shell of Ca is projected on for the shares, and not for the counts.", "The d shells of Ca and Y are wide enough to take in part of the neighbours' states, so their weight in the filled states and at the Fermi level can be too high."], "structure": {"cell": {"a": 7.191}, "sites": [["Ca", "4a", 0, 0, 0], ["Y", "4b", 0.5, 0.5, 0.5], ["Zn", "4c", 0.25, 0.25, 0.25], ["Ga", "4d", 0.75, 0.75, 0.75]], "relaxed_in": "r²SCAN", "starting_structure": "a calculated one from the Alexandria database"}, "values": {"filled_shells": {"Y 4d": {"electrons_per_atom": 2.3, "centre_eV": -2.02, "lower_mark_eV": -5.3, "upper_mark_eV": -0.5}, "Zn 3d": {"electrons_per_atom": 10.0, "centre_eV": -7.46, "lower_mark_eV": -7.5, "upper_mark_eV": -7.4}, "Ga 4s": {"electrons_per_atom": 1.4, "centre_eV": -6.18, "lower_mark_eV": -7.4, "upper_mark_eV": -3.8}, "Ga 4p": {"electrons_per_atom": 3.0, "centre_eV": -1.68, "lower_mark_eV": -4.1, "upper_mark_eV": -0.6}}, "states_at_the_fermi_level_per_eV_per_atom": 0.38, "mean_states_per_eV_per_atom_in_ranges_from_the_fermi_level": {"−1.5 to 0 eV": 0.54, "−0.3 to 0 eV": 0.28, "0 to 0.3 eV": 0.5, "0 to 1.5 eV": 0.6}, "shares_at_the_fermi_level_percent": {"Y 4d": 39, "Ca 3d": 28, "Ga 4p": 12, "Ga 4s": 2, "the rest": 19}, "states_at_the_fermi_level_per_eV_per_atom_of_its_element": {"Ca 3d": 0.42, "Y 4d": 0.61, "Zn 3d": 0.005, "Ga 4s": 0.026, "Ga 4p": 0.18}}, "ground_state": {"method": "r²SCAN", "program": "our DFT code", "energy_above_hull_meV_per_atom": 53, "magnetic_order": "none"}, "notes_on_the_results": {"notes": ["Within 1.5 eV of the Fermi level the density of states, per eV and atom and averaged over about 0.1 eV, is highest (1.48) at the upper end of that range. Within 1.5 eV of the Fermi level it is lowest (0.25) at −0.20 eV."]}, "run_times": {"this_property": ["Our DFT code, r²SCAN single point with density of states, 2 runs (4 atoms, 9×9×9 k-mesh, 16×16×16 k-mesh for the density of states): 17 s each on 4 vCPUs (AMD EPYC).", "Of these, the runs added for the analysis of the shells (methods run: r²SCAN) used 68 vCPU-seconds.", "Of these, the runs added for the analysis of the Fermi level (methods run: r²SCAN) used 68 vCPU-seconds.", "A calculation may also rest on runs that weren't added for it."]}}